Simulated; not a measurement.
{"formula": "MgSnP2", "space_group": "I-42d", "property": "second-order optical susceptibility", "method": {"name": "r²SCAN perturbation theory to third order, for the electrons at low frequency with the ions held", "program": "The DFT code, with our own scripts for the figures over directions", "known_error": "In our tests on 17 crystals with gaps over 1.5 eV in r²SCAN, a main entry was typically 15% from the one measured with infrared light and at worst 3 times it, in NaNO₂, and small entries were far rougher."}, "notes": ["The response has local fields but no excitons, and keeps r²SCAN's own gap, which is about 1.8 eV on its k-mesh, though a mesh can miss the band edges.", "d is half of χ⁽²⁾, in Voigt's notation with x, y and z along a, b and c. Symmetry, and Kleinman's at low frequency, gives the entries that aren't listed, and all change sign in the inverted crystal.", "A powder's d is Kurtz and Perry's root mean square over orientations, which ignores phase matching. The largest d is a size, without its sign.", "Miller's ratio is the powder's d over the cube of the mean linear susceptibility.", "A direction in square brackets is a lattice vector's.", "The values leave out spin–orbit coupling.", "The remaining notes are on the crystal's structure and ground state.", "The gap in r²SCAN is typically 20 to 30% too narrow, by our tests."], "caution": "Some of these results are doubtful; see the notes after them.", "structure": {"cell": {"a": 5.901, "c": 11.494}, "sites": [["Mg", "4a", 0, 0, 0], ["Sn", "4b", 0, 0, 0.5], ["P", "8d", 0.2538, 0.25, 0.125]], "relaxed_in": "r²SCAN", "starting_structure": "a calculated one from the Materials Project"}, "values": {"powder_d_pm_per_V": 47.9, "largest_d_with_pump_and_harmonic_polarised_alike_pm_per_V": 65.5, "light_polarised_for_that_d": "along [221]", "d_pm_per_V": {"d14": 56.7}, "refractive_indices_for_light_polarised": {"across c": 2.826, "along c": 2.917}, "miller_ratio_pm_per_V": 0.131}, "ground_state": {"method": "r²SCAN", "program": "dft", "energy_above_hull_meV_per_atom": 0, "magnetic_order": "none"}, "notes_on_the_results": {"notes": ["The k-points, the basis and the real-space grids leave an error of up to about 22% of the largest entry of χ⁽²⁾. That is the program's own bound, whose part from the k-points was 2 to 25 times the true error in our tests."]}, "run_times": {"this_property": ["r²SCAN DFPT Raman tensors and χ⁽²⁾ with their ground state, 2 runs (8 atoms, 6×6×6 k-mesh for the field's response in a reduced basis): 6.7 min (4×4×4 k-mesh) and 7.1 min (6×6×6 k-mesh) on 16 vCPUs (AMD EPYC)."]}}